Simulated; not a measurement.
{"formula": "NbMnCoGa", "space_group": "I-4m2", "property": "magnetic moments under pressure", "method": {"name": "r²SCAN, from cells of slightly less and more volume with the shape and atoms relaxed, at 0 K", "program": "dft", "known_error": "In our tests of r²SCAN on three strongly magnetic metals, the net moment's fall with pressure was within 12% of the measured one in two of them, but three times too small in YFe₂, and in 29 crystals whose d ln m/d ln V was 1 or more, another meta-GGA found no magnetic order in half, and typically differed by a factor of two in the rest."}, "notes": ["The remaining notes are on the crystal's structure and ground state.", "r²SCAN puts the magnetic metals Cr, Fe and Co too low in energy beside many of their compounds, so one that has been made can seem unstable, most of all where that element is among its competing phases.", "r²SCAN can give a metal moments that are too large, or that the real one lacks, and can choose the wrong order."], "structure": {"cell": {"a": 4.32, "c": 5.843}, "sites": [["Nb", "2a", 0, 0, 0], ["Mn", "2c", 0, 0.5, 0.25], ["Co", "2d", 0, 0.5, 0.75], ["Ga", "2b", 0, 0, 0.5]], "relaxed_in": "r²SCAN", "starting_structure": "a calculated one from the Open Quantum Materials Database"}, "values": {"log_moment_slope_with_log_volume": 1.92, "hydrostatic_bulk_modulus_GPa": 146}, "ground_state": {"method": "r²SCAN", "program": "dft", "energy_above_hull_meV_per_atom": 183, "magnetic_order": "antiferromagnetic"}, "notes_on_the_results": {"notes": ["With 2% less and more volume (steps of 0.02 in ln V), and the shape and atoms relaxed, in the same magnetic order, the pressure changes by +3.04 and −2.81 GPa, which is a bulk modulus of 146 GPa. Each 1% of volume changes a by 0.35% and c by 0.30%.", "The integral of the spin density's size, which is 1.16 μB per atom, changes by −3.99% when squeezed and by +3.69% when stretched, so d ln m/d ln V is 1.92.", "The remaining notes are on the crystal's structure and ground state.", "The crystal's relaxation began in space group F-43m with 4 atoms in the primitive cell, and didn't keep that symmetry."]}, "run_times": {"this_property": ["r²SCAN relaxation in a fixed cell, 5 runs (8 atoms, 768 k-points, spin-polarised, 1 step): 10 to 15 s each on 16 vCPUs (AMD EPYC), summing to 69 s."]}}